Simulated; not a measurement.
{"film": "amorphous Ga–Zn oxide (Ga:Zn = 2:1)", "defect": "one added H", "method": "Plane-wave PAW DFT in VASP 6.6.1, with the potentials In_d, Ga_d_GW, Zn, O and H, at 450 eV, in a periodic amorphous cell of about 72 metal atoms, made self-consistent at the one k-point (¼, ¼, ¼). Each run begins with a rough one in PBEsol, which in a charged cell gives a BRMIX warning, as it starts from neutral atoms. Every run is a single point at a structure that r²SCAN relaxed in our DFT code, in a cell that a learned potential had quenched. A defect's structure is a minimum from a search about one site. It needn't be the lowest there, nor its charge the stable one. The cell has one defect for about 100 O, and a uniform background cancels any charge. Its O are matched to the perfect film's by the least movement, which also names any vacant site, and a distance from the defect is from the nearest of that site and its H. r²SCAN and LAK are meta-GGAs, and HSE06 is a screened hybrid. A quadrupole coupling, as NMR sees it, is C_Q = eQV_zz/h, where V_zz is the largest principal value in size of the electric field gradient at the nucleus, with the atoms at rest and no spin. η is that tensor's asymmetry, from 0 to 1, and near 1 the sign of C_Q means little. Q is 2.85783 for ²H, −25.58 for ¹⁷O, 772 for ¹¹⁵In, 107 for ⁷¹Ga and 122 for ⁶⁷Zn, in mb (Pyykkö, Mol. Phys. 116, 1328, 2018), the last good to 8%. The cores are frozen, so their polarisation is left out. The atoms described are any H, any hydroxyl's O, the nearest metal to any H on metal and, where electrons are trapped, the nearby metal or pair of metals whose spheres gain most s electrons in r²SCAN. Beside an H, those must also match the metals that hold the electrons in our DFT code. If that leaves no O or no metal, the most changed one is added, which is that within 4 Å whose 1s level the defect moves most, up or down. In, Ga and Zn count as bonded to O within 2.65, 2.35 and 2.5 Å, and to H within 2.45, 2.2 and 2.25, and H to O within 1.3.", "film's_making": "The film is modelled by 8 cubic, periodic and stoichiometric cells of 168 atoms, with no surface and no hydrogen of their own. A learned potential cooled each from a melt, at 10 K/ps from 1,900 to 700 K, at no pressure. r²SCAN relaxed the cells to zero pressure, though a cube keeps a shear stress of about 1 GPa, and aged them: it put a vacancy (neutral, and +2) or a proton at each O, or a hydride beside each metal atom, relaxed, undid that and relaxed again, and kept any form that was over 0.04 eV lower with no O–O or metal–metal bond. A wider search can still find lower ones. A sputtered or ALD film isn't made so, and its structure may differ.", "known_errors": "Against PySCF's r²SCAN with all electrons in 11 small molecules, the gradients at In, Ga and Zn were on average 10 to 12% too small with the usual potentials, and 2 to 4% with semicore ones, which free the next s and p shells. With either they were about 4% too small at O, and 3% too large at H. In four cells of amorphous InGaZnO₄, semicore potentials raised In's by 10%, Ga's by 9% and Zn's by 4%. No value here is corrected for that. In five defects' cells with the usual potentials, a cutoff of 600 eV or four k-points moved an element's in r²SCAN by under 1% on average. No larger cell was tried, and no second code has repeated a film.", "lab_check": "Against seven measured couplings of Zn, Ga and O in crystalline oxides and hydroxides, r²SCAN's median miss was 20%, which misses our bar of 15%, LAK's 20% and HSE06's 18%. r²SCAN's were 20 to 26% too small at three Ga, 43% at the one Zn, and up to 17% too large at three O. With semicore potentials, which we tried afterwards, its median miss was 18%. We found none at In or H, or in a film.", "series": "Quadrupole couplings: added H atoms in amorphous Ga–Zn oxide (Ga:Zn = 2:1)", "cell": {"name": "cell 8, site 77", "atoms_with_no_defect": "Ga48 Zn24 O96", "side_Å": 12.94, "film's_density_g/cm³": 5.08}, "charge": "+1", "hydrogen_is": "a hydroxyl", "atoms_within_4_Å_of_the_defect_or_described_below,_by_their_numbers_in_this_cell,_xyz_in_Å": "H 168: 0.00 0.00 0.00; O 93: 0.15 0.68 0.68; O 159: 1.10 -1.04 -1.16; O 131: -2.04 -0.99 -0.58; Zn 51: 1.49 1.88 -0.05; Ga 43: -1.15 0.68 2.05; Ga 28: 2.31 -1.11 0.31; Zn 54: -0.67 -1.90 -1.63; Ga 3: -2.49 0.79 -0.97; O 115: 1.25 -2.08 1.51; O 87: -2.41 1.56 0.71; O 77: -1.45 1.31 -2.41; O 99: 3.03 0.61 0.31; O 125: 1.66 2.10 -1.97; O 121: 0.14 0.01 3.35; O 150: -2.41 -0.67 2.30; Ga 1: -2.86 -1.79 0.92; Ga 15: 1.82 -1.16 -2.85; Zn 59: 0.42 1.65 -3.29; Zn 53: 0.76 -1.79 3.39; O 106: -1.27 2.41 2.87; O 75: 1.42 3.62 0.84", "about_this_form": ["The film doesn't go back once this defect is undone, so its changes include a lasting rearrangement."], "nuclei": [{"nucleus": "²H of atom 168", "is": "a hydroxyl's H", "neighbours_(and_how_many_O_each_metal_has)": "nearest O at 0.968 and 1.91 Å; its O has Ga at 1.89 Å (5 O), Zn at 1.95 Å (4 O)", "C_Q_MHz": {"r²SCAN": 0.281, "LAK": 0.281, "HSE06": 0.283}, "η": {"r²SCAN": 0.05, "LAK": 0.05, "HSE06": 0.05}}, {"nucleus": "¹⁷O of atom 93", "is": "a hydroxyl's O", "neighbours_(and_how_many_O_each_metal_has)": "Ga at 1.89 Å (5 O), Zn at 1.95 Å (4 O); H at 0.968 Å", "from_the_defect_Å": 0.97, "in_the_perfect_film": "Ga at 1.84 Å (5 O), Zn at 1.90 Å (4 O), Zn at 1.93 Å (3 O)", "moved_from_there_Å": 0.21, "in_the_perfect_film_in_r²SCAN": {"C_Q_MHz": 4.99, "η": 0.45}, "C_Q_MHz": {"r²SCAN": 7.21, "LAK": 7.03, "HSE06": 7.34}, "η": {"r²SCAN": 0.7, "LAK": 0.8, "HSE06": 0.68}}, {"nucleus": "⁷¹Ga of atom 15", "is": "the most changed metal within 4 Å", "neighbours": "O at 1.81, 1.84, 1.84 and 1.89 Å; nearest metal Zn at 2.87 Å", "from_the_defect_Å": 3.58, "in_the_perfect_film": "O at 1.82, 1.83, 1.84 and 1.85 Å; nearest metal Ga at 3.01 Å", "moved_from_there_Å": 0.14, "in_the_perfect_film_in_r²SCAN": {"C_Q_MHz": -7.6, "η": 0.29}, "C_Q_MHz": {"r²SCAN": 18.5, "LAK": 18.5, "HSE06": 19.3}, "η": {"r²SCAN": 0.12, "LAK": 0.12, "HSE06": 0.12}}], "other_atoms_within_4_Å": {"columns": "the atom (and its neighbours), its distance from the defect in Å, C_Q in MHz in the perfect film in r²SCAN, the same here in r²SCAN, LAK and HSE06, and η here in r²SCAN", "rows": ["O 159 (Ga2Zn) 1.91 5.71 5.23 4.96 5.39 0.24", "O 131 (Ga2Zn) 2.34 5.57 5.97 5.66 6.12 0.34", "Zn 51 (4 O) 2.40 -14.2 15.1 15.3 15.4 0.12", "Ga 43 (5 O) 2.45 -7.9 5.8 5.7 6.1 0.69", "Ga 28 (4 O) 2.58 19.1 19.8 19.7 20.5 0.27", "Zn 54 (5 O, was 3 O) 2.59 49.8 27.6 28.3 27.8 0.26", "Ga 3 (4 O) 2.79 18.2 17.6 17.5 18.3 0.51", "O 115 (Ga2Zn) 2.86 4.47 5.46 5.05 5.68 0.60", "O 87 (Ga3) 2.96 -5.44 5.45 4.98 5.67 0.94", "O 77 (Ga2Zn) 3.10 5.63 5.41 4.99 5.62 0.84", "O 99 (Ga2Zn) 3.10 -5.32 -5.72 -5.38 -5.95 0.81", "O 125 (GaZn2) 3.32 4.91 4.78 4.38 4.98 0.14", "O 121 (Ga2Zn) 3.35 5.29 5.40 4.99 5.60 0.21", "O 150 (Ga2Zn) 3.40 5.01 5.02 4.64 5.22 0.54", "Ga 1 (4 O) 3.50 19.4 16.3 16.1 16.7 0.10", "Zn 59 (4 O) 3.70 22.6 22.5 22.7 22.9 0.92", "Zn 53 (4 O) 3.91 25.3 24.9 25.3 25.4 0.71", "O 106 (Ga3Zn, was Ga2Zn) 3.96 3.31 -2.60 -2.53 -2.71 0.78", "O 75 (GaZn3) 3.98 -1.41 -1.40 -1.27 -1.45 0.66"]}, "run_times": ["r²SCAN ground state, with core levels and field gradients, in VASP, 2 runs (168 to 169 atoms): 683 to 736 s each on 16 vCPUs (AMD EPYC).", "LAK ground state, with core levels and field gradients, in VASP (169 atoms): 470 s on 16 vCPUs (Intel Xeon).", "HSE06 ground state, with core levels and field gradients, in VASP (169 atoms): 3,191 s on 16 vCPUs (AMD EPYC)."]}